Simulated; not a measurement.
{"formula": "TiMnPtAl", "space_group": "F-43m", "property": "infrared spectrum", "method": {"name": "r²SCAN, from the harmonic vibrations at Γ and the Born charges", "program": "dft", "known_error": "In our tests of r²SCAN on 200 measured infrared and Raman lines of 41 crystals, half of the frequencies were within 1.6% and nine in ten within 7%, soft ones worst, but no intensity was compared with a measurement."}, "notes": ["By symmetry, the optical modes are 3T2, seen in both Raman and infrared spectra.", "The lines are at their harmonic, transverse frequencies. Stability away from Γ wasn't calculated. Intensities are areas, averaged over directions and for a mole of the formula as it's written. A relative one has the largest as 100. Only the main shares of the kinetic energy are given.", "The values leave out spin–orbit coupling.", "The remaining notes are on the crystal's structure and ground state.", "In an intermetallic compound, boride, carbide or silicide of a transition metal, the gap in r²SCAN can be too wide as well as too narrow."], "values": {"infrared_active_lines": 3, "strongest_line_cm-1": 270, "its_intensity_km_per_mol": 3068, "total_intensity_km_per_mol": 4068, "highest_polar_longitudinal_frequency_cm-1": 360, "lines": [{"frequency_cm-1": 224, "symmetry": "T2", "relative_intensity": 8, "raman_active": true, "kinetic_energy": "Pt 39%, Mn 35%, Ti 18%"}, {"frequency_cm-1": 270, "symmetry": "T2", "relative_intensity": 100, "raman_active": true, "kinetic_energy": "Ti 59%, Mn 40%"}, {"frequency_cm-1": 327, "symmetry": "T2", "relative_intensity": 25, "raman_active": true, "kinetic_energy": "Al 84%"}]}, "structure": {"cell": {"a": 6.014}, "sites": [["Ti", "4a", 0, 0, 0], ["Mn", "4c", 0.25, 0.25, 0.25], ["Pt", "4d", 0.75, 0.75, 0.75], ["Al", "4b", 0.5, 0.5, 0.5]], "relaxed_in": "r²SCAN", "starting_structure": "a calculated one from the Open Quantum Materials Database"}, "ground_state": {"method": "r²SCAN", "program": "dft", "energy_above_hull_meV_per_atom": 44, "magnetic_order": "none"}, "notes_on_the_results": {"notes": ["The Born charges, as means over directions and each element's atoms, are 5.30 for Ti, −4.61 for Mn, −3.75 for Pt and 3.05 for Al. A flat surface's strongest phonon polariton, at which the permittivity is −1, lies at 358 cm⁻¹, and most of its motion is that of lines of higher frequency than the one at 270 cm⁻¹."]}, "run_times": {"this_property": ["r²SCAN DFPT Γ-point phonons, permittivity and Born charges with their ground state (4 atoms, 9×9×9 k-mesh, further k-points of its own for the field's response): 25 s on 4 vCPUs (AMD EPYC)."]}}